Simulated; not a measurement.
{"formula": "MoO3", "space_group": "P2_1/m", "property": "vacancy", "of": {"defect": "O vacancy", "site": ["O", "2e", 0.5961, 0.25, 0.1778], "charge": 0}, "method": {"name": "r²SCAN+rVV10 supercell, relaxed in a fixed cell", "program": "dft", "known_error": "In 25 pure metals the vacancy's energy was 0.3 eV from the measured one on average and up to 1.1 eV off, and O's in twelve oxides 0.8 eV and up to 1.9; no alloy or metallic compound was checked, and of magnetic compounds only two oxides, whose O vacancies were 0.3 and 0.9 eV too high."}, "notes": ["It is in a supercell of 96 atoms that repeats every 11.5 Å.", "In the compound the chemical potential of O is at most its element's, and wherever it is lower, the vacancy costs less by as much.", "Only the neutral defect was calculated, though in a crystal with a gap a charged one may cost less.", "An element's sites are numbered in the order in which the structure lists them.", "The remaining notes are on the crystal's structure and ground state.", "The gap in r²SCAN+rVV10 is typically 20 to 30% too narrow, by our tests."], "caution": "The crystal's structure or ground state is in some doubt; see the notes after the results.", "structure": {"cell": {"a": 3.906, "b": 3.677, "c": 7.076, "beta": 103.56}, "sites": [["Mo", "2e", 0.1672, 0.25, 0.2102], ["O", "2e", 0.2275, 0.25, 0.4517], ["O", "2e", 0.5961, 0.25, 0.1778], ["O", "2e", 0.9438, 0.25, 0.8674]], "relaxed_in": "r²SCAN+rVV10", "starting_structure": "a calculated one from the Materials Project"}, "values": {"formation_energy_with_its_atom_put_in_its_element_eV": 3.14, "element_as": "O₂ molecules", "change_of_net_moment_muB": 0.0}, "ground_state": {"method": "r²SCAN+rVV10", "program": "dft", "energy_above_hull_meV_per_atom": 24, "magnetic_order": "none"}, "notes_on_the_results": {"notes": ["Of the sites that DFT relaxed, the cheapest is O2. With no atom moved, it would take 5.66 eV in a run without spin, and perhaps far less with spin.", "Relaxing moves the nearest atom, Mo, by 0.45 Å outwards. The distances that shorten by 0.4 Å or more, to under 3.6 Å, are 1 Mo–O from 2.19 to 1.77 Å, 2 Mo–O from 4.00 to 3.59 Å and 1 O–O from 3.91 to 3.15 Å. One further O atom moves by 0.6 Å.", "The crystal's gap in r²SCAN+rVV10 is 2.33 eV, and the vacancy leaves 2.0 electrons in it, about 2.0 eV above the valence band.", "A learned potential (PET-OMat) gave DFT its first guess. It also pushed the atoms around this vacancy to look for other minima, and the lowest that it reached in that way led DFT to the same energy as another starting structure. From the undistorted crystal, DFT reached the same energy. O1 doesn't count, since on relaxing a neighbour moves into the vacancy. A further site was relaxed only with that potential, which puts O3 higher, though it can misrank them.", "The remaining notes are on the crystal's structure and ground state.", "The crystal lies 24 meV per atom above another structure of this formula, in space group P2_1/c."]}, "run_times": {"this_property": ["The learned potential PET-OMat, relaxations of a supercell with a vacancy (95 atoms, 3 defect positions): 2.2 min on 16 vCPUs (Intel Xeon).", "r²SCAN+rVV10 relaxation in a fixed cell, 6 runs (9 k-points): from 47 s (96 atoms, 6 steps) to 2.0 min (95 atoms, 14 steps) on 16 vCPUs (AMD EPYC), summing to 8.8 min.", "r²SCAN+rVV10 single point, 13 runs (95 atoms): from 34 s (9 k-points) to 69 s (9 k-points, spin-polarised) on 16 vCPUs (AMD EPYC), summing to 12 min.", "r²SCAN+rVV10 single point, 2 runs (8 atoms): 6 s (108 k-points) and 8 s (192 k-points) on 4 vCPUs (AMD EPYC).", "Together these used 6.2 vCPU-hours.", "Its runs, timed or not, include those on the perfect crystal, but not any shared ones behind its element's energy."]}}